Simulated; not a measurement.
{"formula": "Sn3O4", "space_group": "Pbam", "property": "electric field gradients and quadrupole couplings", "method": {"name": "r²SCAN", "program": "dft", "known_error": "In our tests on 74 crystals, 83 quadrupole couplings of various elements lay typically 10% from the measured ones, and within 25% four times in five, though small ones can be far off."}, "notes": ["The gradients are for atoms at rest. Vzz is the tensor's principal value of largest size. A coupling is the size of eQVzz/h, for the isotope's tabulated quadrupole moment Q (Stone, IAEA, INDC(NDS)-0833, 2021). A site's number counts its element's sites in the structure's order.", "Spin–orbit coupling is left out, which can move the gradients at and beside Sn. In our tests it moved some heavy elements' by next to nothing, and Bi's in Bi₂Se₃ by over half.", "The remaining notes are on the crystal's structure and ground state.", "The gap in r²SCAN is typically 20 to 30% too narrow, by our tests."], "caution": "The crystal's structure or ground state is in some doubt; see the notes after the results.", "values": {"sites": {"Sn1": {"Vzz_1e21_V_per_m2": 9.29, "asymmetry": 0.44}, "Sn2": {"Vzz_1e21_V_per_m2": -19.2, "asymmetry": 0.49}, "O1": {"Vzz_1e21_V_per_m2": -6.02, "asymmetry": 0.69, "Vzz_axis": "at 68° to its shortest bond (to Sn)", "isotope": "17O", "quadrupole_coupling_size_MHz": 3.72, "highest_NQR_line_MHz": 1.04}, "O2": {"Vzz_1e21_V_per_m2": -6.49, "asymmetry": 0.36, "Vzz_axis": "at 85° to its shortest bond (to Sn)", "isotope": "17O", "quadrupole_coupling_size_MHz": 4.02, "highest_NQR_line_MHz": 1.18}}}, "structure": {"cell": {"a": 7.695, "b": 9.302, "c": 3.234}, "sites": [["Sn", "2a", 0, 0, 0], ["Sn", "4h", 0.1054, 0.3164, 0.5], ["O", "4g", 0.1682, 0.1726, 0], ["O", "4h", 0.1219, 0.8959, 0.5]], "relaxed_in": "r²SCAN", "starting_structure": "a guess, made by putting other elements into another crystal's structure, and relaxing or resizing it with learned potentials"}, "ground_state": {"method": "r²SCAN", "program": "dft", "energy_above_hull_meV_per_atom": 118, "magnetic_order": "none"}, "notes_on_the_results": {"notes": ["By Löwdin's projections, O1's p orbital along the axis of Vzz holds 1.80 electrons, and the two across it 1.61 each on average; O2's p orbital along the axis of Vzz holds 1.79 electrons, and the two across it 1.63 each on average. These counts move charge from anions to cations, so they compare only between sites with like neighbours, and to about 0.03 electron. In our tests an imbalance of under 0.2 electron followed the gradient poorly.", "The remaining notes are on the crystal's structure and ground state.", "Another structure of this formula, one built by analogy with a form of Pb₃O₄, in space group P4_2/mbc, lies 81 meV per atom below the crystal."]}, "run_times": {"this_property": ["r²SCAN single point with electric field gradients (14 atoms, 162 k-points): 13 s on 4 vCPUs (AMD EPYC).", "r²SCAN single point (14 atoms, 162 k-points): 19 s on 4 vCPUs (AMD EPYC).", "Together these used 2.1 vCPU-minutes."]}}